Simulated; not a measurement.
{"material": "amorphous SiO₂/largely crystalline HfO₂ with an oxide layer of 75% Ho and 25% Ge", "family": "dipole layers between amorphous silica and largely crystalline hafnia", "design": {"dopant": "Ho", "codopant": "Ge", "share": 25}, "added_cations_1e14_per_cm2": {"Ge": 1.81, "Ho": 5.44}, "method": "Learned potentials made this structure. NEP89 quenched the two films, and PET-MAD relaxed them, and then, with every mass set to 25 u, melted the middle of the stack at 5000 K, held it at 3200 K for 4.5 ps, cooled it to 1400 K in 9 ps and then to 100 K, and relaxed it. r²SCAN in our DFT code at 500 eV (PAW, Γ point, dipole correction) then relaxed it for up to 12 steps, towards 0.12 eV/Å. Atoms tagged 0 stayed where the potentials put them, and those tagged 2 moved as one body. The undoped stacks' and crystalline oxides' values were calculated beforehand in our DFT code, with the same PAW files. A threshold shift is the vacuum step of a blank, which is the same stack with a layer of HfO₂, less this stack's. The learned potential is poor for open 4f shells, so it melted Y in place of Ho, and only the DFT relaxation tells the two apart. There Ho is trivalent, with its 4f electrons held in the core, so their levels are left out of the gap.", "check_against_measurements": "This method missed its check: for six elements, differences between mean shifts were 0.32 V off, where 0.25 was allowed and predicting no change gives 0.44. That supports a large change's direction, and not its size. The other quantities are unchecked. No measured shift was compared for Ge. No measured shift was compared for Ho.", "limits": "There is no silicon channel, gate metal or fixed charge, and the layer was put at the interface by hand. The potentials have no explicit long-range electrostatics. PET-MAD's energies favour large dipoles more than r²SCAN's do, so it probably exaggerates differences between layers. The slab's free faces can set its gap. The melt's height is fixed by an assumed volume for each oxide, which the added thickness mostly repeats.", "note": "This is one small glass. Its step scatters from glass to glass by 0.6 to 1.2 V, depending on the layer, so only the mean of many is a prediction. A state's shares are as our DFT code divides it among the atoms, and another division would give other shares.", "caution": "Some of these results are doubtful; see the notes after them.", "zero_of_the_shifts": "The blank only adds HfO₂ to HfO₂, which should shift nothing, yet its vacuum step lies 0.26 ± 0.05 V from that of the stack with no layer, for an unknown cause. So the zero of these shifts is unsure by about that much, and those from the blank were mostly more negative than the measured ones.", "threshold_shift_of_all_cells_V": {"mean": -0.332, "standard_error": 0.077, "cells": 127, "mean_from_the_stack_with_no_layer": -0.067}, "r2SCAN": {"vacuum_step_hafnia_less_silica_eV": -1.442, "slab_gap_eV": 4.387, "highest_filled_state_shares": {"O": 0.94, "Si": 0.02, "Hf": 0.03, "Ho": 0.01, "Ge": 0.0}, "lowest_empty_state_shares": {"O": 0.41, "Si": 0.0, "Hf": 0.57, "Ho": 0.01, "Ge": 0.01}, "threshold_shift_V": 0.492, "largest_force_left_eV_per_angstrom": 1.025, "dopants": {"Ge": {"effective_coordination_number": 4.12, "oxygen_bond_angstrom": 1.764, "share_of_its_oxygens_on_Si": 0.44, "share_of_its_oxygens_on_Hf": 0.33}, "Ho": {"effective_coordination_number": 5.55, "oxygen_bond_angstrom": 2.253, "share_of_its_oxygens_on_Si": 0.41, "share_of_its_oxygens_on_Hf": 0.59}}, "Si_O_Si_bridges": 42, "oxygens_on_one_Si": 12, "O_O_bonds": 0}, "structure_from_the_learned_potentials": {"cell_angstrom": [10.5, 10.5, 29.0], "elements": "O O O O Si O O Si O O O Si O O Si O O Si O O O O O O O O O O Si O Si O Si O O Si O Si O O O O Si O Si O O Si O O Si Si Si O O Si O O O O O Si Si O Si Si O Si Si Si O O O O O O O O O O Hf Hf Hf Hf Hf O Hf O O Hf Hf O O O O O O O O Hf O O O Hf Hf O Hf O O Hf Hf O Hf O O Hf O O O O O O Hf O O Hf Hf Hf O O Hf Hf Hf O Hf O O O O O O O O O O Ho Ge O O O O O O O Ho O Ho Ho Ge Ho O Ho O O O", "tags": "010000101011000010001100101101100111011101101010101010001111111000110110212121212221211122121222221122121221111222212111122112112111222211111221111111111111111111111", "positions_angstrom": [[1.927, 1.31, 7.778], [9.12, 0.228, 12.291], [3.949, 4.829, 6.007], [0.362, 1.265, 5.657], [1.901, 1.433, 6.145], [4.692, 8.739, 5.523], [6.414, 6.844, 12.06], [2.369, 4.428, 6.137], [1.064, 9.639, 12.046], [0.579, 6.617, 7.581], [2.068, 4.123, 11.405], [5.95, 8.044, 13.008], [9.398, 4.539, 7.358], [5.057, 4.369, 8.208], [8.849, 8.543, 6.203], [2.846, 0.21, 5.631], [2.534, 8.359, 10.433], [0.757, 1.27, 8.895], [10.086, 7.746, 5.482], [2.122, 8.178, 6.002], [0.321, 4.827, 14.432], [8.684, 5.635, 12.041], [7.41, 8.107, 5.57], [7.438, 3.297, 8.583], [5.256, 2.632, 10.088], [5.612, 6.641, 6.817], [4.968, 7.997, 9.759], [3.816, 6.176, 11.22], [5.364, 5.053, 6.777], [10.269, 3.349, 12.212], [2.941, 3.724, 14.672], [6.166, 9.104, 7.641], [8.04, 3.655, 7.106], [2.756, 4.452, 16.093], [0.109, 4.863, 9.72], [8.816, 8.191, 9.424], [9.86, 1.13, 8.09], [1.095, 9.062, 10.514], [4.07, 2.529, 14.715], [0.732, 2.382, 10.015], [2.357, 2.89, 5.584], [10.323, 8.145, 10.094], [7.462, 6.013, 11.116], [6.804, 4.389, 6.296], [0.048, 3.407, 13.825], [1.598, 4.3, 7.593], [4.102, 1.02, 11.851], [5.981, 8.136, 6.333], [6.765, 0.95, 11.371], [1.528, 5.65, 5.382], [5.266, 1.168, 10.753], [9.491, 1.085, 6.503], [6.081, 3.795, 9.356], [8.904, 10.156, 6.051], [3.611, 9.394, 7.829], [0.962, 7.053, 6.064], [1.675, 2.76, 14.116], [0.702, 0.384, 14.042], [7.984, 6.875, 9.82], [1.048, 10.36, 9.598], [6.555, 4.836, 10.479], [7.736, 10.193, 11.623], [3.929, 7.76, 10.979], [8.875, 8.168, 7.777], [4.966, 9.235, 8.72], [0.256, 5.11, 8.096], [4.437, 8.46, 12.41], [0.599, 3.749, 10.839], [3.306, 9.262, 6.229], [10.304, 9.929, 13.099], [5.098, 0.086, 9.566], [8.444, 2.309, 6.283], [2.555, 6.678, 23.556], [9.491, 8.138, 19.704], [2.55, 1.429, 23.559], [4.268, 10.495, 18.009], [6.052, 9.118, 23.614], [9.511, 2.805, 19.53], [4.3, 1.468, 21.604], [0.964, 0.296, 17.947], [9.553, 5.307, 22.084], [4.303, 2.721, 23.188], [0.804, 7.97, 23.186], [7.134, 6.883, 16.199], [7.801, 7.971, 23.186], [7.609, 0.371, 18.059], [0.804, 6.994, 19.446], [9.594, 0.311, 19.851], [7.802, 1.471, 21.604], [0.803, 2.72, 23.187], [0.838, 1.664, 19.481], [2.553, 9.119, 23.618], [1.397, 6.749, 12.619], [0.804, 4.192, 21.798], [0.799, 1.47, 21.602], [2.553, 3.87, 23.616], [9.551, 6.675, 23.556], [7.8, 6.72, 21.601], [2.749, 8.062, 19.22], [2.473, 9.289, 17.611], [6.051, 6.677, 23.556], [9.553, 3.866, 23.609], [2.848, 0.532, 15.827], [2.555, 0.057, 22.089], [9.559, 9.613, 18.152], [6.052, 1.428, 23.559], [6.052, 5.307, 22.085], [4.189, 5.376, 18.048], [9.542, 5.623, 19.898], [7.864, 6.987, 19.555], [4.224, 1.515, 19.499], [7.802, 9.444, 21.798], [6.053, 0.057, 22.088], [9.553, 9.115, 23.61], [6.053, 3.869, 23.613], [7.745, 1.789, 19.497], [4.3, 6.718, 21.599], [0.903, 5.602, 17.993], [2.767, 8.17, 16.096], [2.54, 0.38, 20.006], [6.059, 5.531, 19.875], [4.302, 4.192, 21.799], [4.302, 7.969, 23.186], [9.436, 0.112, 16.342], [5.982, 2.838, 19.532], [7.803, 2.721, 23.187], [6.061, 9.471, 18.333], [6.059, 4.356, 18.078], [4.303, 9.442, 21.8], [2.542, 5.61, 19.953], [2.429, 4.301, 18.187], [4.383, 6.862, 19.467], [9.554, 0.057, 22.086], [0.806, 9.443, 21.8], [2.553, 5.306, 22.086], [7.802, 4.193, 21.797], [7.792, 8.331, 17.691], [6.101, 8.139, 19.836], [5.974, 0.31, 19.974], [5.112, 7.77, 17.531], [3.396, 4.98, 13.733], [9.553, 1.425, 23.559], [0.802, 6.718, 21.602], [2.59, 2.859, 19.597], [6.968, 9.278, 12.748], [2.796, 0.621, 13.405], [4.325, 1.462, 16.212], [5.856, 7.607, 14.594], [9.701, 8.665, 13.792], [5.926, 5.252, 16.177], [5.827, 0.712, 15.828], [7.692, 5.704, 17.957], [8.705, 6.373, 15.403], [0.86, 2.931, 17.664], [9.562, 4.377, 17.988], [0.615, 8.337, 17.862], [4.008, 6.483, 15.823], [7.837, 1.46, 15.965], [2.546, 5.575, 12.241], [0.682, 1.348, 15.998], [9.567, 2.531, 14.799], [9.887, 6.557, 13.535], [8.066, 9.437, 10.204], [7.667, 3.034, 17.535], [4.319, 2.633, 17.56]]}, "structure_after_r2SCAN": {"cell_angstrom": [10.5, 10.5, 29.0], "elements": "O O O O Si O O Si O O O Si O O Si O O Si O O O O O O O O O O Si O Si O Si O O Si O Si O O O O Si O Si O O Si O O Si Si Si O O Si O O O O O Si Si O Si Si O Si Si Si O O O O O O O O O O Hf Hf Hf Hf Hf O Hf O O Hf Hf O O O O O O O O Hf O O O Hf Hf O Hf O O Hf Hf O Hf O O Hf O O O O O O Hf O O Hf Hf Hf O O Hf Hf Hf O Hf O O O O O O O O O O Ho Ge O O O O O O O Ho O Ho Ho Ge Ho O Ho O O O", "tags": "010000101011000010001100101101100111011101101010101010001111111000110110212121212221211122121222221122121221111222212111122112112111222211111221111111111111111111111", "positions_angstrom": [[1.927, 1.31, 7.778], [9.209, 0.188, 12.063], [3.949, 4.829, 6.007], [0.362, 1.265, 5.657], [1.901, 1.433, 6.145], [4.692, 8.739, 5.523], [6.332, 6.79, 11.9], [2.369, 4.428, 6.137], [1.126, 9.347, 11.97], [0.579, 6.617, 7.581], [2.195, 3.998, 11.191], [5.933, 8.058, 12.75], [9.398, 4.539, 7.358], [5.057, 4.369, 8.208], [8.849, 8.543, 6.203], [2.846, 0.21, 5.631], [2.524, 8.25, 10.183], [0.757, 1.27, 8.895], [10.086, 7.746, 5.482], [2.122, 8.178, 6.002], [0.256, 4.97, 14.578], [8.668, 5.753, 12.033], [7.41, 8.107, 5.57], [7.438, 3.297, 8.583], [5.193, 2.558, 10.071], [5.612, 6.641, 6.817], [5.025, 7.918, 9.627], [3.858, 6.064, 10.881], [5.364, 5.053, 6.777], [10.369, 3.666, 12.18], [3.145, 3.794, 14.436], [6.166, 9.104, 7.641], [8.04, 3.655, 7.106], [2.848, 4.674, 15.758], [0.136, 4.906, 9.714], [8.785, 8.135, 9.386], [9.86, 1.13, 8.09], [1.093, 8.96, 10.386], [4.322, 2.71, 14.568], [0.636, 2.368, 10.02], [2.357, 2.89, 5.584], [10.29, 8.074, 10.035], [7.451, 5.96, 11.054], [6.804, 4.389, 6.296], [0.162, 3.63, 13.779], [1.598, 4.3, 7.593], [4.162, 0.87, 12.025], [5.981, 8.136, 6.333], [6.803, 1.001, 11.314], [1.528, 5.65, 5.382], [5.227, 1.125, 10.847], [9.491, 1.085, 6.503], [6.053, 3.728, 9.355], [8.904, 10.156, 6.051], [3.611, 9.394, 7.829], [0.962, 7.053, 6.064], [1.758, 2.998, 13.985], [0.82, 0.387, 13.734], [7.954, 6.806, 9.744], [1.028, 10.35, 9.612], [6.599, 4.699, 10.518], [7.761, 10.221, 11.466], [3.91, 7.649, 10.738], [8.875, 8.168, 7.777], [4.966, 9.235, 8.72], [0.256, 5.11, 8.096], [4.365, 8.368, 12.197], [0.666, 3.772, 10.768], [3.306, 9.262, 6.229], [10.357, 9.88, 12.93], [5.042, 0.0, 9.687], [8.444, 2.309, 6.283], [2.56, 6.932, 23.088], [9.509, 8.376, 19.214], [2.556, 1.683, 23.091], [4.21, 10.697, 17.594], [6.058, 9.372, 23.147], [9.536, 3.053, 18.954], [4.305, 1.722, 21.137], [1.018, 0.432, 17.525], [9.558, 5.561, 21.617], [4.308, 2.975, 22.721], [0.809, 8.224, 22.719], [7.132, 7.015, 15.829], [7.807, 8.225, 22.718], [7.711, 0.555, 17.651], [0.796, 7.213, 18.962], [9.632, 0.55, 19.406], [7.807, 1.725, 21.136], [0.808, 2.974, 22.72], [0.865, 1.879, 19.011], [2.558, 9.373, 23.15], [1.493, 6.58, 12.433], [0.809, 4.446, 21.331], [0.804, 1.724, 21.135], [2.558, 4.124, 23.148], [9.556, 6.929, 23.089], [7.805, 6.974, 21.134], [2.724, 8.265, 18.659], [2.512, 9.422, 16.996], [6.056, 6.931, 23.089], [9.558, 4.12, 23.142], [2.895, 0.648, 15.472], [2.56, 0.311, 21.622], [9.612, 9.824, 17.703], [6.058, 1.682, 23.091], [6.058, 5.561, 21.618], [4.194, 5.595, 17.65], [9.558, 5.862, 19.402], [7.88, 7.192, 19.091], [4.231, 1.724, 19.081], [7.807, 9.698, 21.331], [6.058, 0.311, 21.621], [9.558, 9.369, 23.142], [6.058, 4.123, 23.146], [7.806, 2.033, 19.02], [4.306, 6.972, 21.132], [0.899, 5.794, 17.501], [2.772, 8.462, 15.267], [2.549, 0.611, 19.567], [6.051, 5.781, 19.44], [4.308, 4.446, 21.332], [4.307, 8.223, 22.719], [9.492, 0.275, 15.886], [6.043, 3.07, 19.171], [7.808, 2.975, 22.72], [6.055, 9.737, 17.842], [6.04, 4.522, 17.681], [4.308, 9.696, 21.332], [2.513, 5.863, 19.505], [2.404, 4.525, 17.8], [4.383, 7.117, 19.013], [9.559, 0.311, 21.619], [0.812, 9.697, 21.332], [2.558, 5.56, 21.619], [7.807, 4.447, 21.33], [7.765, 8.516, 17.226], [6.106, 8.387, 19.31], [5.979, 0.523, 19.491], [4.972, 8.03, 17.072], [3.622, 4.996, 13.441], [9.558, 1.679, 23.092], [0.807, 6.972, 21.134], [2.602, 3.089, 19.195], [6.962, 9.266, 12.528], [2.889, -0.243, 13.32], [4.388, 1.522, 15.921], [5.791, 7.746, 14.339], [9.674, 8.692, 13.709], [5.909, 5.443, 15.775], [5.885, 0.661, 15.712], [7.673, 5.86, 17.554], [8.768, 6.525, 15.184], [0.924, 3.102, 17.212], [9.571, 4.605, 17.302], [0.632, 8.515, 17.294], [4.036, 6.632, 15.472], [7.864, 1.589, 15.562], [2.68, 5.46, 11.99], [0.778, 1.473, 15.597], [9.656, 2.656, 14.588], [10.021, 6.612, 13.377], [8.034, 9.41, 10.083], [7.633, 3.199, 17.063], [4.404, 2.798, 17.217]]}, "notes_on_the_results": {"known_limit": "Where our DFT code holds a lanthanide's 4f shell in the core, it uses pslibrary's PAW files with an added f projector. That projector was set by agreement with VASP, so a repeat in VASP isn't wholly independent. "}, "run_times": ["melt and quench of 2 cells with the learned potential PET-MAD, 64 runs (165 atoms): 2,125 to 6,753 s each on 4 vCPUs (AMD EPYC, Intel Xeon).", "r²SCAN relaxation in our DFT code, 128 runs (165 atoms): 125 to 867 s each on 16 vCPUs (AMD EPYC, Intel Xeon).", "HSE06 single point in our DFT code, 4 runs (165 atoms): 452 to 1,089 s each on 16 vCPUs (AMD EPYC, Intel Xeon)."]}